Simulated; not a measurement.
{"film": "amorphous In–Ga–Zn oxide (In:Ga:Zn = 2:1:1)", "defect": "one added H", "method": "Plane-wave PAW DFT in VASP 6.6.1, with the potentials In_d, Ga_d_GW, Zn, O and H, at 450 eV, in a periodic amorphous cell of about 72 metal atoms, made self-consistent at the one k-point (¼, ¼, ¼). Each run begins with a rough one in PBEsol, which in a charged cell gives a BRMIX warning, as it starts from neutral atoms. Every run is a single point at a structure that r²SCAN relaxed in our DFT code, in a cell that a learned potential had quenched. A defect's structure is a minimum from a search about one site. It needn't be the lowest there, nor its charge the stable one. The cell has one defect for about 100 O, and a uniform background cancels any charge. Its O are matched to the perfect film's by the least movement, which also names any vacant site, and a distance from the defect is from the nearest of that site and its H. r²SCAN and LAK are meta-GGAs, and HSE06 is a screened hybrid. A shift is a core electron's binding energy, as XPS sees it, less its element's mean in the perfect cell. An initial-state shift has no hole, and is that of the depth of r²SCAN's 1s level, for the metals too. A shift with the hole comes from the cost in total energy of taking an electron from one atom's O 1s, In 3d, Ga 2p or Zn 2p shell and out of the cell, while the valence electrons relax, without spin, and the atoms and the other core electrons are held. That cost less the 1s level's depth is set against its mean over eight O, or two atoms of that metal, drawn at random from the perfect cell, and the difference is added to the initial-state shift. A defect's cell is aligned with the perfect one on the levels of the half of the atoms that lie furthest from the defect. The atoms described are any hydroxyl's O, the nearest metal to any H on metal and, where electrons are trapped, the nearby metal or pair of metals whose spheres gain most s electrons in r²SCAN. Beside an H, those must also match the metals that hold the electrons in our DFT code. If that leaves no O or no metal, the most changed one is added, which is that within 4 Å whose 1s level the defect moves most, up or down. In, Ga and Zn count as bonded to O within 2.65, 2.35 and 2.5 Å, and to H within 2.45, 2.2 and 2.25, and H to O within 1.3.", "film's_making": "The film is modelled by 8 cubic, periodic and stoichiometric cells of 171 atoms, with no surface and no hydrogen of their own. A learned potential cooled each from a melt, at 10 K/ps from 1,900 to 700 K, at no pressure. r²SCAN relaxed the cells to zero pressure, though a cube keeps a shear stress of about 1 GPa, and aged them: it put a vacancy (neutral, and +2) or a proton at each O, or a hydride beside each metal atom, relaxed, undid that and relaxed again, and kept any form that was over 0.04 eV lower with no O–O or metal–metal bond. A wider search can still find lower ones. A sputtered or ALD film isn't made so, and its structure may differ.", "known_errors": "An initial-state shift can have the wrong sign beside a defect: in our first 450 or so defects, r²SCAN's hole added 0.4 to 1.0 eV at a hydroxyl, and took 0.3 to 1.0 eV from a metal with trapped electrons, 0.2 ± 0.1 from a hydride's metal and 0.1 ± 0.2 from an O beside a vacancy. Beside a charged defect that was alone, with no free carriers, the shifts would be roughly 0.2 eV higher for each positive charge and lower for each negative one, which can be 100% of them, and that isn't added. The few drawn atoms leave the zero of the shifts with a hole unsure by about 0.04 eV, or 8% of a shift of 0.5 eV. In five defects' cells, a cutoff of 600 eV or four k-points moved r²SCAN's shifts by at most 0.01 eV, or 2% of their mean size. Between gases, such shifts were within about 5% of those of PySCF with all electrons, though each metal had only two or three gases. No larger cell was tried, and no second code has repeated a film.", "lab_check": "Against hydroxyls' measured O 1s shifts in eight crystalline hydroxides and oxyhydroxides, r²SCAN's were 14% (0.16 eV) off on average, mostly too small, which passes our bar of 25%. LAK's and HSE06's were 12% off. In amorphous InGaZnO₄, ZnGa₂O₄ and ZnAl₂O₄, seven separations of O 1s from a metal's line, less the same in that metal's own oxide, were 92% (0.23 eV) off in r²SCAN, which misses that bar, though the sources themselves scatter by 0.1 to 0.3 eV. The shifts of metal–metal bonds in GaSe and InSe had the right sign and were 33% too small, but are too few for a test. No shift at a vacancy or a hydride was checked.", "series": "XPS shifts: added H atoms in amorphous In–Ga–Zn oxide (In:Ga:Zn = 2:1:1)", "cell": {"name": "cell 4, site 132", "atoms_with_no_defect": "In36 Ga18 Zn18 O99", "side_Å": 13.0, "film's_density_g/cm³": 6.1}, "charge": "+1", "hydrogen_is": "a hydroxyl", "atoms_within_4_Å_of_the_defect_or_described_below,_by_their_numbers_in_this_cell,_xyz_in_Å": "H 171: 0.00 0.00 0.00; O 119: 0.90 -0.41 -0.20; O 164: -1.08 0.69 0.92; Ga 51: 0.64 -2.26 -0.02; In 2: 0.68 1.24 1.99; Ga 37: 2.15 0.81 -1.03; O 137: -0.77 -2.29 1.11; O 158: 1.46 2.28 0.30; O 116: 0.72 1.60 -2.14; Ga 38: -2.52 1.23 -0.12; O 169: -2.43 -0.16 -1.41; In 35: -1.76 -0.81 2.23; In 10: -0.07 3.16 -1.14; O 150: 0.48 -2.81 -1.79; O 160: 2.40 0.20 2.39; O 143: -0.15 -0.12 3.50; Ga 52: 0.59 0.36 -3.45; O 112: 2.19 -0.34 -2.74; O 132: -1.86 3.00 -0.15; Zn 70: -1.25 -2.16 -2.64; O 139: 3.68 -0.28 -0.36; O 73: 2.24 -2.97 0.60; Ga 53: -3.37 -1.81 -0.47; O 97: -3.58 -1.02 1.17", "atoms": [{"line": "O 1s of atom 119", "is": "a hydroxyl's O", "neighbours_(and_how_many_O_each_metal_has)": "Ga at 1.87 Å (4 O), Ga at 1.94 Å (6 O); H at 1.007 Å", "from_the_defect_Å": 1.01, "in_the_perfect_film": "Ga at 1.82 Å (4 O), Ga at 1.87 Å (6 O), In at 2.20 Å (6 O)", "moved_from_there_Å": 0.23, "initial-state_shift_in_r²SCAN_eV": 0.71, "of_which_the_change_from_the_perfect_film_eV": 1.16, "shift_with_the_hole_eV": {"r²SCAN": 1.61, "LAK": 1.74, "HSE06": 1.61}}, {"line": "In 3d of atom 2", "is": "the most changed metal within 4 Å", "neighbours": "O at 2.05, 2.06, 2.13, 2.14 and 2.20 Å; nearest metal In at 3.20 Å", "from_the_defect_Å": 2.44, "in_the_perfect_film": "O at 2.04, 2.08, 2.12, 2.14, 2.20 and 2.34 Å; nearest metal Ga at 3.12 Å", "moved_from_there_Å": 0.36, "initial-state_shift_in_r²SCAN_eV": -0.17, "of_which_the_change_from_the_perfect_film_eV": 0.56, "shift_with_the_hole_eV": {"r²SCAN": -0.06, "LAK": -0.11, "HSE06": -0.07}}], "other_atoms_within_4_Å": {"columns": "the atom (and its neighbours), its distance from the defect in Å, its initial-state shift in r²SCAN, and the change in that from the perfect film, in eV", "rows": ["O 164 (In2Ga) 1.58 -0.14 0.34", "Ga 51 (4 O) 2.35 0.21 0.35", "Ga 37 (6 O) 2.52 0.30 0.24", "O 137 (InGaZn) 2.66 -0.14 0.15", "O 158 (In3Ga) 2.73 0.50 0.27", "O 116 (InGa2) 2.77 0.25 0.15", "Ga 38 (4 O) 2.81 0.12 0.20", "O 169 (Ga3, was Ga2Zn) 2.82 0.52 -0.06", "In 35 (6 O) 2.96 -0.85 0.02", "In 10 (5 O) 3.36 0.10 0.08", "O 150 (GaZn3) 3.37 0.59 0.06", "O 160 (In3) 3.39 -0.16 0.15", "O 143 (In2Ga, was In3Ga) 3.51 -0.19 0.10", "Ga 52 (4 O) 3.52 0.26 0.02", "O 112 (Ga2Zn2) 3.52 0.35 -0.07", "O 132 (InGaZn2) 3.53 0.32 0.08", "Zn 70 (4 O) 3.63 0.40 0.08", "O 139 (InGa3) 3.71 0.16 0.12", "O 73 (Ga2Zn, was InGa2Zn) 3.77 0.74 0.13", "Ga 53 (5 O, was 4 O) 3.85 -0.15 -0.22", "O 97 (In2Ga, was In2GaZn) 3.91 -0.38 -0.35"]}, "initial-state_shifts_in_r²SCAN_of_the_cell's_98_O_other_than_a_hydroxyl's": {"mean_change_from_the_perfect_film_of_the_13_within_4_Å_eV": 0.08, "greatest_eV": {"here": 1.03, "at_the_same_sites_in_the_perfect_film": 0.82}, "number_over_+0.8_eV": {"here": 1, "at_the_same_sites_in_the_perfect_film": 1}}, "rough_addition_to_the_shifts_beside_the_defect_if_it_were_alone,_with_no_background_or_free_carriers,_as_a_point_charge_in_the_film's_calculated_static_permittivity_eV": 0.19, "mean_seconds_for_one_hole_on_16_vCPUs,_with_the_last_two_starting_from_r²SCAN's_orbitals": {"the start in PBEsol": 230, "r²SCAN": 384, "LAK": 422, "HSE06": 2892}, "run_times": ["r²SCAN ground state, with core levels and field gradients, in VASP, 2 runs (171 to 172 atoms): 772 to 1,294 s each on 16 vCPUs (AMD EPYC, Intel Xeon).", "single points with a core hole in r²SCAN, then LAK, then HSE06, in VASP, 2 runs (172 atoms): 3,593 to 4,265 s each on 16 vCPUs (AMD EPYC).", "LAK ground state, with core levels and field gradients, in VASP (172 atoms): 1,128 s on 16 vCPUs (AMD EPYC).", "HSE06 ground state, with core levels and field gradients, in VASP (172 atoms): 3,526 s on 16 vCPUs (AMD EPYC)."]}